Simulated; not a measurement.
{"formula": "AgAlO2", "space_group": "R-3m", "property": "point defect", "of": {"defect": "C on O's site"}, "method": {"name": "HSE06 supercell at one k-point, with the atoms held where r²SCAN left them after a search in PBEsol, and corrected for its size", "program": "VASP 6.6.1, with our DFT code for the band gap and the permittivities, and pydefect 0.10.1 for the correction", "known_error": "Only two deep acceptors' levels were checked, which were 0.06 and 0.13 eV deeper than measured."}, "notes": ["Charges from +4 to −2 were calculated, in a supercell of 72 atoms whose images lie 9.5 Å apart. There, at one mean-value k-point, away from Γ, VASP relaxed 22 defect structures with PBEsol, and then, with r²SCAN, the best at each charge that the defect held. A relaxation stops, often at its first step in the second functional, once it is predicted to gain under 4 meV more in the first or 8 meV in the second, and that gain is counted. One that runs out of steps may have up to 50 meV left. The size correction (after Kumagai and Oba) uses a static permittivity of 8.1 to 11.0 by axis.", "The remaining notes are on the crystal's structure and ground state.", "r²SCAN puts Cu's and Ag's filled d levels too high, so such a compound's gap is typically 0.8 to 1.5 eV too narrow, and can close."], "caution": "Some of these results are doubtful; see the notes after them.", "values": {"host_band_gap_eV": 2.8, "stable_charges": null, "transition_levels": [{"charges": "+4/+1", "above_valence_band_eV": null, "below_conduction_band_eV": null}, {"charges": "+1/0", "above_valence_band_eV": null, "below_conduction_band_eV": null}, {"charges": "0/-1", "above_valence_band_eV": null, "below_conduction_band_eV": null}]}, "structure": {"cell": {"a": 2.88, "c": 18.39}, "sites": [["Ag", "3a", 0, 0, 0], ["Al", "3b", 0, 0, 0.5], ["O", "6c", 0, 0, 0.1148]], "relaxed_in": "r²SCAN", "starting_structure": "a calculated one from the Materials Cloud three-dimensional crystals database, as copied in the data set Massive Atomic Diversity"}, "ground_state": {"method": "r²SCAN", "program": "our DFT code", "energy_above_hull_meV_per_atom": 0, "magnetic_order": "none"}, "notes_on_the_results": {"notes": ["VASP then ran HSE06 on seven of the defect's structures and on the perfect cell, with the atoms held. Those are the states that were stable in r²SCAN or might become so, and the hybrid hasn't tested any other charge. The valence-band top is the perfect cell's highest level, moved by r²SCAN's step from its k-point to the true top, and the gap of 2.8 eV is HSE06's by our DFT code.", "As the Fermi level rises through the gap, the defect's charge seems to go from +4 to +1, then 0, then −1. (+4/+1) isn't settled: at a charge of +3, its electron might trap itself in so polar a crystal, and no distortion that would trap it was calculated. Whatever that state's energy, the charges +4 and +2 cross 0.49 eV above the valence-band top and 2.31 eV below the conduction-band bottom. The charge of +1 may not be stable at all, since the state at a charge of +3 may lie lower. (+1/0) isn't settled, and came out 0.65 eV above the valence-band top and 2.15 eV below the conduction-band bottom. (0/−1) isn't settled, and came out 2.26 eV above the valence-band top and 0.54 eV below the conduction-band bottom.", "Counting from the valence-band top, the study from r²SCAN's energies, in the same gap, has (+1/0) at 0.92 eV; (0/−1) at 2.32 eV.", "At a charge of −1, with one unpaired electron and 60% of the atoms' spin on one C, it has 1 Ag at 1.96 Å and 3 Al at 2.00 to 2.10 Å, where O had 3 Al at 1.92 Å and 1 Ag at 2.11 Å, and lies 0.3 Å off the site. At a charge of 0, with two unpaired electrons and 65% of the atoms' spin on one C, it has 1 Ag at 1.97 Å and 3 Al at 2.17 Å, where O had 3 Al at 1.92 Å and 1 Ag at 2.11 Å, and lies 0.3 Å off the site. At a charge of +1, with three unpaired electrons and 47% of the atoms' spin on one C, it has 1 Ag at 1.96 Å and 3 Al at 2.19 Å, where O had 3 Al at 1.92 Å and 1 Ag at 2.11 Å, and lies 0.3 Å off the site. At a charge of +4, it has 1 O at 1.22 Å and 1 Ag at 1.99 Å, where O had 3 Al at 1.92 Å and 1 Ag at 2.11 Å, and lies 1.6 Å off the site, and one O atom has moved 2.9 Å towards the defect's site.", "At a charge of +4, HSE06 leaves a force of 1.7 eV/Å, net of any in the perfect cell, on an atom, so that state might gain up to some tenths of an eV by relaxing.", "These further numbers aren't settled. By HSE06's own states, at +4, +2, +1, 0, −1 and −2, (+4/+1) lies 0.00 eV above the valence-band top.", "No charge more positive than +4 was calculated, though it may reach one, so a level may be missing. Each charge's spin was chosen in PBEsol, at a k-point that splits degenerate levels, so a higher one may be the true one. Only the nearest neighbours are listed, so longer bonds may be left out.", "HSE06 often makes so wide a gap too narrow, by a few tenths of an eV or, in the widest, by over 2 eV, so levels may lie further from one edge or both than is given, and one just inside the true gap may be missed."]}, "run_times": {"this_property": ["Our DFT code, r²SCAN single point (4 atoms, 256 k-points): 3 s on 4 vCPUs (AMD EPYC).", "Our DFT code, HSE06 single point with band energies (4 atoms, 256 k-points, bands at 2 k-points): 15 s on 16 vCPUs (AMD EPYC).", "Our DFT code, r²SCAN single point with band energies (4 atoms, 400 k-points, bands at 4 k-points): 5 s on 4 vCPUs (AMD EPYC).", "Our DFT code, r²SCAN DFPT Γ-point phonons, permittivity and Born charges with their ground state (4 atoms, 256 k-points, 256-point k-mesh for the density and further k-points of its own for the field's response): 12 s on 4 vCPUs (AMD EPYC).", "pydefect, finite-size charge corrections, 37 runs: 2 to 5 s each on 4 vCPUs, summing to 1.9 min.", "Its runs, timed or not, include those on the perfect crystal, and the semilocal search for the defect's structures."]}}